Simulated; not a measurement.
{"formula": "Tl2CuHgCl5", "space_group": "Cmc2_1", "property": "orbital make-up of the electronic states", "method": {"name": "r²SCAN+rVV10, with Löwdin's projections of the states", "program": "our DFT code", "known_error": "In our tests on 61 crystals, our DFT code and VASP agreed within 0.05 eV on a centre and 1 point on a share nine times in ten, but another choice of orbitals often changes a share by 10 to 60% of itself, and typically moves a centre by 0.1 eV, or by 0.3 for an early metal's d and 0.7 for a metal's p."}, "notes": ["Our DFT code projects the states on free atoms' orbitals, made orthogonal by Löwdin's method, and our own script averages over energy, so counts and shares are approximate.", "A shell's centre is the mean energy of the middle 80% of its filled states, over all its element's atoms, and its marks are the means around their 10% and 90% points. Its count includes its share of the bonds, so a formally empty shell has one too.", "Energies are from the valence-band top, and states are counted down to −12 eV, or −17 for Tl 6s, Tl 6p, Hg 5d and Cl 3p. A shell may have gaps between its marks, so its centre is a mean and needn't be a level. Weight in a distant band can pull a mark far out, and the centre too.", "The shares of the highest filled and the lowest empty state are means over any states that are degenerate with them. Those within 0.3 eV can differ, since a flatter band nearby can outweigh that state.", "These states are calculated without spin–orbit coupling, which would split Hg 5d and Tl 6p.", "The remaining notes are on the crystal's structure and ground state.", "r²SCAN binds monovalent Cu in halides too weakly against divalent Cu and the metal, by 0.3 to 0.5 eV for each Cu atom in our tests against measurement. So it makes the real CuCl, CuBr and CuI unstable, and halides with less Cu too stable.", "r²SCAN+rVV10 puts Cu's and Ag's filled d levels too high, so such a compound's gap is typically 1 to 2 eV too narrow, and can close."], "caution": "Some of these results are doubtful; see the notes after them.", "structure": {"cell": {"a": 4.019, "b": 17.689, "c": 13.031}, "sites": [["Tl", "4a", 0, 0.112, 0], ["Tl", "4a", 0, 0.1326, 0.3689], ["Cu", "4a", 0, 0.4576, 0.2665], ["Hg", "4a", 0, 0.2026, 0.6722], ["Cl", "4a", 0, 0.0485, 0.678], ["Cl", "4a", 0, 0.2957, 0.0353], ["Cl", "4a", 0, 0.3162, 0.3145], ["Cl", "4a", 0, 0.3495, 0.6822], ["Cl", "4a", 0, 0.4916, 0.9238]], "relaxed_in": "r²SCAN+rVV10", "starting_structure": "a calculated one from the Alexandria database"}, "values": {"filled_shells": {"Tl 6s": {"electrons_per_atom": 1.9, "centre_eV": -4.49, "lower_mark_eV": -6.4, "upper_mark_eV": -1.9}, "Tl 6p": {"electrons_per_atom": 0.8, "centre_eV": null, "lower_mark_eV": null, "upper_mark_eV": -2.6}, "Cu 3d": {"electrons_per_atom": 9.8, "centre_eV": -0.73, "lower_mark_eV": -2.6, "upper_mark_eV": -0.2}, "Hg 5d": {"electrons_per_atom": 10.0, "centre_eV": -7.24, "lower_mark_eV": -7.6, "upper_mark_eV": -5.4}, "Cl 3p": {"electrons_per_atom": 5.5, "centre_eV": -3.91, "lower_mark_eV": -6.0, "upper_mark_eV": -2.2}}, "shares_within_0.3_eV_of_the_valence_band_top_percent": {"Cu 3d": 78, "Cl 3p": 19, "the rest": 2}, "shares_within_0.3_eV_of_the_conduction_band_bottom_percent": {"Cl 3p": 31, "Tl 6p": 9, "Cu 3d": 2, "Tl 6s": 2, "the rest": 56}, "shares_of_the_highest_filled_state_percent": {"Cu 3d": 78, "Cl 3p": 21, "the rest": 1}, "shares_of_the_lowest_empty_state_percent": {"Cl 3p": 27, "Tl 6p": 16, "Cu 3d": 5, "the rest": 51}}, "ground_state": {"method": "r²SCAN+rVV10", "program": "our DFT code", "energy_above_hull_meV_per_atom": 24, "magnetic_order": "none"}, "notes_on_the_results": {"notes": ["Part of Tl 6p lies far down, among the s bands, which pull its lower mark down to −16.1 eV, and can pull its centre too, which comes out at −6.70 eV, so neither is given as a value.", "The rest of the states lies in shells that aren't named, such as most elements' outer s, or in no orbital, as between the atoms. At the conduction-band bottom it is so large that the named shells are a poor description. Most metals' empty p shells aren't projected on, so their neighbours' counts and shares take in part of that weight.", "The remaining notes are on the crystal's structure and ground state.", "The crystal's relaxation moved far from the starting structure."]}, "run_times": {"this_property": ["Our DFT code, r²SCAN+rVV10 single point with density of states (18 atoms, 192 k-points, 980-point k-mesh for the density of states): 3.3 min on 16 vCPUs (Intel Xeon)."]}}